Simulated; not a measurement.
{"formula": "Hg2Tl2Te", "space_group": "R-3m", "property": "band gap", "method": {"name": "HSE06, without phonons or spin–orbit coupling, but for the values that name the coupling", "program": "dft", "known_error": "In our tests HSE06 closed several narrow gaps, of up to 0.3 eV, and an optical one of 0.75 eV. A zero can also be false where the real crystal has a lower symmetry."}, "notes": ["The calculation keeps the crystal's symmetry, so it could miss a gap that needs orbitals or charges to order, or atoms to pair."], "structure": {"cell": {"a": 5.086, "c": 20.451}, "sites": [["Hg", "6c", 0, 0, 0.1897], ["Tl", "6c", 0, 0, 0.4044], ["Te", "3a", 0, 0, 0]], "relaxed_in": "r²SCAN+rVV10", "starting_structure": "a calculated one from the Alexandria database"}, "values": {"band_gap_eV": 0.0, "band_gap_with_spin_orbit_eV": 0.0}, "ground_state": {"method": "r²SCAN+rVV10", "program": "dft", "energy_above_hull_meV_per_atom": 18, "band_gap_eV": 0.0, "band_gap_with_spin_orbit_eV": 0.0, "magnetic_order": "none"}, "notes_on_the_results": {"notes": ["The valence and conduction bands overlap, by at least 0.63 eV.", "When HSE06 is made self-consistent with spin–orbit coupling, any gap is still under 0.05 eV."]}, "run_times": {"this_property": ["HSE06 single point with band energies (5 atoms, 108 k-points, bands at 5 k-points): 22 s on 16 vCPUs (Intel Xeon).", "HSE06+SOC single point with band energies (5 atoms, 108 k-points, bands at 2 k-points): 2.5 min on 16 vCPUs (Intel Xeon).", "Together these used 46 vCPU-minutes."]}}